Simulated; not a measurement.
{"formula": "K2GeSe3", "space_group": "P-1", "property": "Seebeck coefficient against doping and temperature", "of": {"carriers": "holes"}, "method": {"name": "Boltzmann equation at a constant relaxation time, on r²SCAN's bands with spin–orbit coupling and without rVV10", "program": "The DFT code and BoltzTraP2 26.3.1", "known_error": "In our only tests with gaps over 1 eV in r²SCAN, on three oxides and TiCoSb, whose gaps reach 2.2 eV, it fell short of all 14 measured coefficients, typically by a third."}, "notes": ["BoltzTraP2 interpolated the bands from 389 k-points that symmetry leaves distinct, and misses further points near the edges by about 1 meV.", "Each mass is that of one parabolic band with as many holes and the same conductivity or Seebeck coefficient.", "The values without an axis are for grains of all orientations side by side. In so low a symmetry the axes are the conductivity's principal ones, which are found anew at each doping and temperature.", "While one sign of carrier conducts, the coefficient depends on how the relaxation time changes with energy, and not on its length. The second set of values has scattering in proportion to the density of states, which in doped crystals missed measurements by more, nearly always falling short, and sometimes had the wrong sign.", "Doping only moves the Fermi level in the static crystal's bands, which is crude at 10²¹ per cm³. Phonon drag and polarons are left out, and whether the crystal can be so doped or so heated isn't calculated.", "The remaining notes are on the crystal's structure and ground state.", "The gap in r²SCAN+rVV10 is typically 20 to 30% too narrow, by our tests."], "caution": "Some of these results are doubtful; see the notes after them.", "structure": {"cell": {"a": 6.811, "b": 7.371, "c": 8.497, "alpha": 74.47, "beta": 72.64, "gamma": 66.77}, "sites": [["K", "2i", 0.1004, 0.2023, 0.1176], ["K", "2i", 0.3563, 0.5368, 0.3146], ["Ge", "2i", 0.3594, 0.0596, 0.6872], ["Se", "2i", 0.1564, 0.3874, 0.716], ["Se", "2i", 0.2761, 0.9552, 0.4705], ["Se", "2i", 0.3708, 0.8132, 0.921]], "relaxed_in": "r²SCAN+rVV10", "starting_structure": "a calculated one from the Materials Project"}, "values": {"net_doping_per_cm3": [1e+18, 1e+19, 1e+20, 1e+21], "seebeck_coefficient_microvolt_per_K": {"300 K": [699, 501, 304, 121], "600 K": [763, 565, 367, 170], "900 K": [793, 595, 396, 197]}, "seebeck_coefficient_with_scattering_by_density_of_states_microvolt_per_K": {"300 K": [654, 456, 260, 85], "600 K": [732, 534, 336, 143], "900 K": [771, 573, 374, 177]}, "seebeck_coefficient_by_axis_microvolt_per_K": {"best conducting": {"300 K": [694, 496, 299, 114], "600 K": [756, 558, 359, 162], "900 K": [785, 586, 388, 188]}, "second": {"300 K": [710, 512, 316, 142], "600 K": [781, 583, 385, 188], "900 K": [810, 611, 413, 213]}, "third": {"300 K": [727, 528, 330, 134], "600 K": [781, 583, 384, 186], "900 K": [816, 618, 420, 222]}}, "conductivity_over_relaxation_time_1e18_per_ohm_m_s": {"300 K": [0.0097, 0.097, 0.94, 7.7], "600 K": [0.0063, 0.063, 0.62, 5.4], "900 K": [0.0045, 0.045, 0.44, 4.0]}, "conductivity_over_relaxation_time_by_axis_1e18_per_ohm_m_s": {"best conducting": {"300 K": [0.022, 0.22, 2.1, 17], "600 K": [0.013, 0.13, 1.3, 11], "900 K": [0.0092, 0.092, 0.91, 8.1]}, "second": {"300 K": [0.0053, 0.053, 0.52, 4.5], "600 K": [0.0039, 0.039, 0.39, 3.6], "900 K": [0.003, 0.03, 0.3, 2.8]}, "third": {"300 K": [0.0019, 0.019, 0.19, 1.8], "600 K": [0.0015, 0.015, 0.15, 1.3], "900 K": [0.0012, 0.012, 0.12, 1.1]}}, "fermi_level_below_the_valence_band_top_eV": {"300 K": [-0.16, -0.1, -0.04, 0.04], "600 K": [-0.37, -0.25, -0.13, 0.0], "900 K": [-0.6, -0.42, -0.24, -0.05]}, "conductivity_mass_in_electron_masses": {"300 K": [2.9, 2.9, 3.0, 3.7], "600 K": [4.5, 4.5, 4.6, 5.2], "900 K": [6.3, 6.3, 6.4, 7.1]}, "seebeck_mass_in_electron_masses": {"300 K": [4.9, 4.9, 4.9, 4.5], "600 K": [4.0, 4.0, 4.0, 3.7], "900 K": [3.4, 3.4, 3.4, 3.1]}, "highest_power_factor_over_relaxation_time_1e10_W_per_m_K2_s": {"300 K": 13, "600 K": 16, "900 K": 15}, "doping_at_that_power_factor_per_cm3": {"300 K": 5e+20, "600 K": 8e+20, "900 K": 1e+21}, "seebeck_coefficient_at_that_power_factor_microvolt_per_K": {"300 K": 176, "600 K": 192, "900 K": 197}, "gap_of_these_bands_eV": 2.04}, "ground_state": {"method": "r²SCAN+rVV10", "program": "dft", "energy_above_hull_meV_per_atom": 0, "magnetic_order": "none"}, "notes_on_the_results": {"notes": ["The bands have a gap of 2.04 eV, against a gap of 2.05 eV without spin–orbit coupling.", "Within 0.3 eV of their top, the valence bands have maxima at Γ (one valley), at Γ (one valley, 0.04 eV lower), at the zone-boundary point k = (0, 0.5, 0.5) (one valley, 0.22 eV lower) and at Γ (one valley, 0.24 eV lower). Here k is in the reciprocal axes of the conventional cell. Valleys with a barrier of under 15 meV between them count as one.", "The highest power factor is sought among the dopings of 10¹⁷ to 10²¹ per cm³ that give the coefficient the carriers' own sign, and leave the Fermi level within 0.5 eV of the gap. At 900 K it is still rising at one of those limits."]}, "run_times": {"this_property": ["r²SCAN single point, 2 runs (12 atoms): 11 s (36 k-points) and 33 s (120 k-points) on 4 vCPUs (Intel Xeon 6975P-C).", "r²SCAN single point with band energies (12 atoms, 36 k-points, bands at 106 k-points): 25 s on 4 vCPUs (Intel Xeon 6975P-C).", "r²SCAN single point with band energies, 2 runs (12 atoms, 36 k-points): 9 s (bands at 45 k-points) and 24 s (bands at 53 k-points) on 16 vCPUs (AMD EPYC).", "r²SCAN+SOC single point with band energies, 4 runs (12 atoms, 36 k-points): from 38 s (bands at 62 k-points) to 2.2 min (bands at 142 k-points) on 16 vCPUs (Intel Xeon), summing to 5.3 min.", "BoltzTraP2, band interpolation and Boltzmann transport (12 atoms, 11 bands, 389 irreducible k-points): 6 s on 4 vCPUs (AMD EPYC).", "BoltzTraP2, band interpolation and search for valleys (12 atoms, 11 bands, 389 irreducible k-points): 4 s on 4 vCPUs (AMD EPYC).", "Together these used 99 vCPU-minutes."]}}